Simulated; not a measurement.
{"formula": "TaMnRuRh", "space_group": "F-43m", "property": "magnetic moments under pressure", "method": {"name": "r²SCAN, from cells of slightly less and more volume with the shape and atoms relaxed, at 0 K", "program": "dft", "known_error": "In our tests of r²SCAN on three strongly magnetic metals, the net moment's fall with pressure was within 12% of the measured one in two of them, but three times too small in YFe₂, and in 29 crystals whose d ln m/d ln V was 1 or more, another meta-GGA found no magnetic order in half, and typically differed by a factor of two in the rest."}, "notes": ["The values leave out spin–orbit coupling.", "The remaining notes are on the crystal's structure and ground state.", "r²SCAN can give a metal moments that are too large, or that the real one lacks, and can choose the wrong order."], "values": {"log_moment_slope_with_log_volume": 0.31, "hydrostatic_bulk_modulus_GPa": 231}, "structure": {"cell": {"a": 6.198}, "sites": [["Ta", "4a", 0, 0, 0], ["Mn", "4b", 0.5, 0.5, 0.5], ["Ru", "4c", 0.25, 0.25, 0.25], ["Rh", "4d", 0.75, 0.75, 0.75]], "relaxed_in": "r²SCAN", "starting_structure": "a calculated one from the Alexandria database"}, "ground_state": {"method": "r²SCAN", "program": "dft", "energy_above_hull_meV_per_atom": 0, "magnetic_order": "ferromagnetic"}, "notes_on_the_results": {"notes": ["With 2% less and more volume (steps of 0.02 in ln V), and the shape and atoms relaxed, in the same magnetic order, the pressure changes by +4.84 and −4.42 GPa, which is a bulk modulus of 231 GPa.", "The integral of the spin density's size, which is 1.31 μB per atom, changes by −0.61% when squeezed and by +0.62% when stretched, so d ln m/d ln V is 0.31. The net moment changes by −0.013 and +0.012 μB per formula unit."]}, "run_times": {"this_property": ["r²SCAN relaxation in a fixed cell, 3 runs (4 atoms, 15×15×15 k-mesh, spin-polarised, 1 step): 8 to 10 s each on 16 vCPUs (AMD EPYC), summing to 27 s."]}}